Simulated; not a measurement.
{"formula": "BaEu2Si3O10", "space_group": "P2_1/m", "property": "refractive index and optical absorption", "method": {"name": "r²SCAN by independent particles, moved to HSE06's gap, without excitons, local fields, phonons or spin–orbit coupling", "program": "dft", "known_error": "We have no test on magnets, and in our tests on 54 other crystals with direct gaps over 1.2 eV, it missed the refractive index measured below the gap by 3% on average."}, "notes": ["Spin–orbit coupling, which is left out, splits a partly filled f shell, and may change the gap and this spectrum markedly.", "The onsets share the error of HSE06's gap. We have no test on trivalent europium, whose empty 4f level may set the gap, and in our tests on three chalcogenides of divalent europium, whose gaps start from 4f levels, HSE06 was 1 to 1.5 eV narrower than the measured gap.", "Coordinates of k are in the reciprocal axes of the conventional cell.", "The remaining notes are on the crystal's structure and ground state.", "r²SCAN puts Eu's filled 4f levels too high, which narrows the gap of a compound of divalent Eu or closes it, and its volume can be 5% too small. It also binds trivalent Eu too weakly, by about 0.6 eV for each Eu atom beyond its usual error, in our test against measurement.", "Beside the open 4f shell of trivalent Ce, Eu or Yb, the gap in r²SCAN usually opens at the 4f levels, and was 4 to 8 times too narrow in our tests on five oxides.", "r²SCAN can choose the wrong magnetic order, or give one to a crystal that really has none."], "caution": "Some of these results are doubtful; see the notes after them.", "values": {"refractive_index_at_long_wavelengths": 1.72, "electronic_permittivity": 2.96, "refractive_index_at_589_nm": 1.75, "refractive_index_at_589_nm_by_polarisation": {"along b": 1.72, "nearly perpendicular to the bc plane": 1.72, "at 4° from c": 1.81}, "birefringence_at_long_wavelengths": 0.073, "birefringence_at_589_nm": 0.09, "abbe_number": 27, "onset_of_direct_absorption_at_1_per_μm_eV": 3.39, "onset_above_band_gap_eV": 0.01, "onset_of_direct_absorption_at_10_per_μm_eV": 3.67, "direct_absorption_at_589_nm_per_μm": 0, "efficiency_of_an_ideal_solar_cell_0.5_μm_thick_by_direct_absorption_percent": 1.7}, "structure": {"cell": {"a": 5.51, "b": 12.16, "c": 6.94, "beta": 106.08}, "sites": [["Ba", "2e", 0.2336, 0.25, 0.4886], ["Eu", "4f", 0.1667, 0.5963, 0.1849], ["Si", "2e", 0.4109, 0.25, 0.0159], ["Si", "4f", 0.3051, 0.5637, 0.7108], ["O", "2e", 0.1238, 0.25, 0.8738], ["O", "2e", 0.6146, 0.25, 0.8877], ["O", "4f", 0.1054, 0.5559, 0.8467], ["O", "4f", 0.1702, 0.6262, 0.5038], ["O", "4f", 0.4185, 0.0549, 0.6825], ["O", "4f", 0.4495, 0.1416, 0.1647]], "relaxed_in": "r²SCAN", "starting_structure": "a guess, made by putting other elements into another crystal's structure, and relaxing or resizing it with learned potentials"}, "ground_state": {"method": "r²SCAN", "program": "dft", "energy_above_hull_meV_per_atom": 8, "magnetic_order": "ferromagnetic", "kind_of_order_is_decided_in_this_method": false}, "notes_on_the_results": {"notes": ["Every transition is moved up by 2.85 eV, which makes the least direct gap 3.38 eV, as in HSE06. That is also its band gap.", "The transition across r²SCAN's least direct gap, at the zone-boundary point k = (0.5, 0, −0.5), is forbidden or nearly so: its Kane energy 2|p|²/m is under 0.01 eV. No transition at that point up to 3.0 eV higher has a mean Kane energy of 1 eV.", "The polarisations' onsets lie close together: their spread, from where one reaches 1 per μm to where all do, is 0.03 eV.", "Up to 10 eV, the mean ε₂, smoothed by 0.1 eV, has a peak of 0.92 at 3.7 eV.", "The shift exceeds the gap that it corrects, so the strength of the absorption near the edge is uncertain. Where that absorption is strong, the index is uncertain too, even at long wavelengths. In a magnet one shift for all transitions is crude, and those within an ion's own shell, which colour many such crystals, are missing. r²SCAN misplaces the f levels of Eu, so the transitions from or to them are unreliable.", "The remaining notes are on the crystal's structure and ground state.", "Its Eu has a moment of about 6 μB, which marks it as trivalent, or nearly so. The real trivalent ion has no moment in its ground state, since its orbital moment, which is left out here, cancels its spin. r²SCAN also puts its one empty majority-spin 4f level at or just above the Fermi level, which closes any real gap or makes it far too narrow.", "The magnetic order is undecided, since the lowest states are too close to rank with confidence.", "The gap depends on the order: in r²SCAN and on the same k-points, another state, with opposed spins and no net moment, has a gap that is 0.06 eV wider."]}, "run_times": {"this_property": ["HSE06 single point with band energies (32 atoms, 18 k-points, bands at 8 k-points, spin-polarised): 2.9 min on 16 vCPUs (Intel Xeon).", "r²SCAN single point with independent-particle optics (32 atoms, 96 k-points, 48-point k-mesh for the optics, 282 bands, k·p interpolation between the k-points, spin-polarised): 3.8 min on 16 vCPUs (Intel Xeon).", "r²SCAN single point with independent-particle optics (32 atoms, 96 k-points, 1 k-point for the optics, 99 empty bands, spin-polarised): 3.5 min on 16 vCPUs (Intel Xeon).", "Together these used 2.7 vCPU-hours."]}}